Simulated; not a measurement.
{"formula": "SrYCuSe2S", "space_group": "Cmcm", "property": "Raman spectrum", "method": {"name": "harmonic modes at Γ, from force constants, Born charges and Raman tensors by perturbation theory in r²SCAN, with Placzek's formula for a powder's areas at 532 nm and 300 K, off resonance", "program": "The DFT code, with our own scripts for the modes, their symmetries and their areas", "known_error": "In our tests on 40 insulators, half of 110 measured Raman lines were met within 1.4%, and nine in ten within 7%; the line of largest area was the one that is measured strongest in 8 of 10 crystals (whose spectra we took from memory), and no efficiency was set against a measured one."}, "notes": ["Strongest means of largest area. Widths aren't calculated, and a narrow line may stand taller.", "Only a few kinds of bond are examined in naming a mode's motion, so it may also stretch others.", "The remaining notes are on the crystal's structure and ground state.", "r²SCAN puts Cu's and Ag's filled d levels too high, so such a compound's gap is typically 0.6 to 1.1 eV too narrow, and can close."], "caution": "Some of these results are doubtful; see the notes after them.", "values": {"lines_allowed_by_symmetry": 15, "strongest_line_cm-1": 181, "strongest_line_percent_of_area": 34, "strongest_line_efficiency_1e-9_per_cm_per_sr": 450, "total_efficiency_1e-9_per_cm_per_sr": 1300, "lines": [{"frequency_cm-1": 70, "symmetry": "B1g", "area_percent_of_strongest": 45, "kinetic_energy_and_motion": "Cu 64%, Sr 24%"}, {"frequency_cm-1": 76, "symmetry": "Ag", "area_percent_of_strongest": 29, "kinetic_energy_and_motion": "Cu 45%, Sr 28%, Se 19%"}, {"frequency_cm-1": 79, "symmetry": "B3g", "area_percent_of_strongest": 11, "kinetic_energy_and_motion": "Sr 64%, Se 30%"}, {"frequency_cm-1": 90, "symmetry": "B1g", "area_percent_of_strongest": 10, "kinetic_energy_and_motion": "Sr 61%, Cu 30%"}, {"frequency_cm-1": 97, "symmetry": "B3g", "area_percent_of_strongest": 4, "kinetic_energy_and_motion": "Cu 54%, Se 25%, Sr 21%"}, {"frequency_cm-1": 109, "symmetry": "Ag", "area_percent_of_strongest": 14, "kinetic_energy_and_motion": "Sr 65%, Se 18%, Cu 17%"}, {"frequency_cm-1": 133, "symmetry": "B2g", "area_percent_of_strongest": 15, "kinetic_energy_and_motion": "Se 100%"}, {"frequency_cm-1": 140, "symmetry": "B1g", "area_percent_of_strongest": 9, "kinetic_energy_and_motion": "Se 87%"}, {"frequency_cm-1": 152, "symmetry": "B3g", "area_percent_of_strongest": 1, "kinetic_energy_and_motion": "Se 74%"}, {"frequency_cm-1": 165, "symmetry": "Ag", "area_percent_of_strongest": 19, "kinetic_energy_and_motion": "Se 87%"}, {"frequency_cm-1": 181, "symmetry": "Ag", "area_percent_of_strongest": 100, "kinetic_energy_and_motion": "Se 68%, Cu 28%; stretches Cu–Se"}, {"frequency_cm-1": 185, "symmetry": "B3g", "area_percent_of_strongest": 19, "kinetic_energy_and_motion": "Se 69%, Cu 31%; stretches Cu–Se"}, {"frequency_cm-1": 220, "symmetry": "B1g", "area_percent_of_strongest": 5, "kinetic_energy_and_motion": "S 91%; stretches Cu–S"}, {"frequency_cm-1": 243, "symmetry": "Ag", "area_percent_of_strongest": 16, "kinetic_energy_and_motion": "S 89%"}, {"frequency_cm-1": 291, "symmetry": "B3g", "area_percent_of_strongest": 1, "kinetic_energy_and_motion": "S 98%"}], "optical_modes_by_where_symmetry_allows_them": {"Raman": "5Ag + 4B1g + B2g + 5B3g", "infrared": "6B1u + 6B2u + 4B3u", "neither Raman nor infrared": "2Au"}, "mean_electronic_permittivity": 6.61}, "structure": {"cell": {"a": 4.041, "b": 13.399, "c": 10.32}, "sites": [["Sr", "4c", 0, 0.2613, 0.25], ["Y", "4a", 0, 0, 0], ["Cu", "4c", 0, 0.5253, 0.25], ["Se", "8f", 0, 0.3586, 0.5661], ["S", "4c", 0, 0.9294, 0.25]], "relaxed_in": "r²SCAN", "starting_structure": "a calculated one from the Open Quantum Materials Database"}, "ground_state": {"method": "r²SCAN", "program": "dft", "energy_above_hull_meV_per_atom": 0, "magnetic_order": "none"}, "notes_on_the_results": {"notes": ["In the vibration at 181 cm⁻¹, with the largest move of an atom taken as 0.1 Å, the first-order changes of length include +0.08 Å for Cu–S (2.39 Å long), −0.15 Å for Cu–Se (2.45 Å long), +0.02 Å for Y–S (2.75 Å long), −0.06 Å for Y–Se (2.85 Å long), −0.04 Å for Sr–S (3.03 Å long) and +0.03 to +0.06 Å for Sr–Se (3.20 to 3.51 Å long, and changing most at 3.51).", "With a least direct gap of only 1.64 eV in r²SCAN, the Raman strengths are rough, and in our test a gap of 1.2 eV gave ZnO the wrong strongest line. They grow fast as a gap narrows, so any error in the gap shows in them, and a laser of 2.33 eV that is near the real gap, or above it, gives other strengths, by resonance.", "A separate calculation of its harmonic spectrum, by frozen waves, found no imaginary mode at its own wavevectors."]}, "run_times": {"this_property": ["r²SCAN DFPT Γ-point phonons, permittivity and Born charges with their ground state (12 atoms, 81 k-points, further k-points of its own for the field's response): 82 s on 16 vCPUs (AMD EPYC).", "r²SCAN DFPT Raman tensors and χ⁽²⁾ with their ground state (12 atoms, 108 k-points, 400-point k-mesh for the density and further k-points of its own for the field's response): 7.8 min on 16 vCPUs (Intel Xeon).", "Together these used 2.4 vCPU-hours."]}}